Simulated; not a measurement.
{"formula": "Sr2InSbSe5", "space_group": "Cmc2_1", "property": "electronic permittivity and Born charges", "method": {"name": "HSE06 perturbation theory, with the ions held, on the structure from r²SCAN+rVV10", "program": "dft", "known_error": "In our tests of HSE06 on 19 crystals without moments, the electronic permittivity was typically 2% from the measured one, and at worst 35% too low."}, "notes": ["The indices and the reflectance, at normal incidence, hold well below the gap and above the vibrations, and the polarisability is by Clausius and Mossotti's relation. A single permittivity is a mean over directions, and the single index and the reflectance follow from the mean electronic permittivity. The principal indices are listed lowest first, and the birefringence is their spread.", "Tensors have x along a and y in the plane of a and b, and a Born tensor is that of the atom at its site's listed position, with a row for each direction of the field. An element's sites are numbered in the structure's order.", "The structure's stability wasn't tested in HSE06.", "The values leave out spin–orbit coupling.", "The remaining notes are on the crystal's structure and ground state.", "Without spin–orbit coupling, a narrow gap in r²SCAN+rVV10 of a compound of Sb, Te, Hg or Tl can be too wide as well as too narrow."], "caution": "Some of these results are doubtful; see the notes after them.", "structure": {"cell": {"a": 4.192, "b": 18.493, "c": 12.849}, "sites": [["Sr", "4a", 0, 0.1113, 0], ["Sr", "4a", 0, 0.1285, 0.3738], ["In", "4a", 0, 0.4405, 0.2381], ["Sb", "4a", 0, 0.2181, 0.6616], ["Se", "4a", 0, 0.0445, 0.621], ["Se", "4a", 0, 0.2807, 0.0143], ["Se", "4a", 0, 0.3099, 0.3237], ["Se", "4a", 0, 0.3593, 0.6838], ["Se", "4a", 0, 0.4949, 0.9125]], "relaxed_in": "r²SCAN+rVV10", "starting_structure": "a calculated one from the Alexandria database"}, "values": {"electronic_permittivity": 7.93, "refractive_index": 2.82, "principal_refractive_indices": [2.649, 2.757, 3.031], "birefringence": 0.381, "reflectance_below_the_gap": 0.227, "electronic_polarisability_Å3_per_formula_unit": 41.5, "electronic_permittivity_tensor": [[9.18, 0, 0], [0, 7.02, 0], [0, 0, 7.6]], "born_charges_e": [{"site": "Sr1", "mean": 2.81, "tensor": [[2.45, 0, 0], [0, 3.01, 0.27], [0, 0.02, 2.96]]}, {"site": "Sr2", "mean": 2.8, "tensor": [[2.61, 0, 0], [0, 2.79, -0.55], [0, 0.12, 3.0]]}, {"site": "In", "mean": 2.79, "tensor": [[2.88, 0, 0], [0, 3.14, 0.22], [0, 0.51, 2.34]]}, {"site": "Sb", "mean": 4.63, "tensor": [[7.31, 0, 0], [0, 3.46, -0.22], [0, -0.06, 3.13]]}, {"site": "Se1", "mean": -2.33, "tensor": [[-2.59, 0, 0], [0, -2.73, -0.15], [0, -0.15, -1.66]]}, {"site": "Se2", "mean": -3.02, "tensor": [[-5.07, 0, 0], [0, -1.33, 0.09], [0, 0.41, -2.66]]}, {"site": "Se3", "mean": -3.2, "tensor": [[-4.03, 0, 0], [0, -2.57, -0.3], [0, -0.52, -3.0]]}, {"site": "Se4", "mean": -2.2, "tensor": [[-1.65, 0, 0], [0, -3.07, -0.09], [0, -0.12, -1.88]]}, {"site": "Se5", "mean": -2.28, "tensor": [[-1.92, 0, 0], [0, -2.71, 0.1], [0, 0.41, -2.22]]}]}, "ground_state": {"method": "r²SCAN+rVV10", "program": "dft", "energy_above_hull_meV_per_atom": 7, "magnetic_order": "none"}, "notes_on_the_results": {"notes": ["Those differ slightly, which adds to the error of any difference between the runs, and can by itself fail a check.", "The field's first k-mesh was too coarse, so HSE06's response is from a finer one.", "Where the gap without exact exchange is narrow or closed, as it is here, HSE06's electronic permittivity can be far off."]}, "run_times": {"this_property": ["HSE06 single point (18 atoms, 10 k-points): 39 s on 16 vCPUs (Intel Xeon).", "HSE06 DFPT permittivity and Born charges with their ground state (18 atoms, 10 k-points): 12 min on 32 vCPUs (Intel Xeon).", "r²SCAN DFPT permittivity and Born charges with their ground state (18 atoms, 10 k-points): 2.6 min on 16 vCPUs (Intel Xeon).", "r²SCAN DFPT permittivity and Born charges with their ground state (18 atoms, 40 k-points, further k-points of its own for the field's response): 2.9 min on 16 vCPUs (Intel Xeon).", "HSE06 DFPT permittivity and Born charges with their ground state (18 atoms, 60 k-points, further k-points of its own for the field's response): 14 min on 32 vCPUs (Intel Xeon).", "Together these used 15 vCPU-hours."]}}